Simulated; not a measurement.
{"material": "amorphous Si₈₆Y₁₄ oxynitride with 56% N", "family": "silicate glasses and oxynitrides", "design": {"base": "Si", "second": "Y", "second_percent": 14, "third": null, "third_percent": 0, "fourth": null, "fourth_percent": 0, "nitrogen": 56}, "nominal_atomic_percent": {"N": 33.67, "O": 26.45, "Si": 34.29, "Y": 5.58}, "method": "One cell of this glass, which learned potentials quenched from the melt and DFT then relaxed. One cell's values scatter about the glass's. Springs kept the hot anions from pairing. So fast a quench leaves more disorder than a real glass has, and the composition may really crystallise or unmix. VASP then calculated the cells in r²SCAN+rVV10 at one k-point, without spin. A cell counts as relaxed if no force is over 0.15 eV/Å. A learned potential proposes how the ions follow a strain or a field, and directions in which it slides are pinned. That can leave one cell's modulus a fifth too high. The moduli are Voigt's averages, an upper bound. Neighbours are counted within 1.32 times the cation's usual distance to its three nearest anions, and their means are over the cations. The mean bond length averages each kind of bond's median. The formation energy is from the elements' crystals and molecules, whose runs had their own cutoff and k-meshes, with no correction. The electrons' responses are plain r²SCAN's. The spectrum is of independent electrons on a finer mesh, with the empty bands raised by HSE06's shift. Tauc's line is fitted where α is 30,000 to 200,000 per cm, and no gap is given where it ends well below the cells' lowest transitions. The index is at 633 nm, from ε∞ in a finite field, with that spectrum's dispersion.", "check_against_measurements": {"summary": "Against measurements on dense films and bulk glasses of oxides and oxynitrides, this method's mean error, and its root-mean-square error in a change, were: density 1% low and 5% (45 cases); Young's modulus 18% low and 21% (29 cases); index 1% high and 3% (34 cases); dielectric constant κ 3% low and 37% (76 cases); Tauc gap 13% low and 23% (31 cases, and 1 with no value). Over amorphous materials of all sorts, they were 1% high and 2% for 50 bond lengths, and 1% high and 13% for 53 coordination numbers. No formation energy or thermal conductivity was compared.", "properties": {"density": {"bar": "met", "least_change_taken_as_resolved": "12%"}, "Young's modulus": {"bar": "missed, with an error in a change of 21% (23% among films), against a bar of 11% and 64% for predicting no change", "least_change_taken_as_resolved": "26%"}, "refractive index": {"bar": "missed, with an error in a change of 4.1% among films, against a bar of 3.5% and 19% for predicting no change", "least_change_taken_as_resolved": "7%"}, "dielectric constant κ": {"bar": "missed, with an error in a change of 37% (45% among films), against a bar of 15% and 90% for predicting no change", "least_change_taken_as_resolved": "57%"}, "Tauc gap": {"bar": "missed, with an error in a change of 23%, against a bar of 9% and 39% for predicting no change", "least_change_taken_as_resolved": "26%"}, "mean bond length": {"bar": "missed, with an error in a change of 2.7% among films, against a bar of 2% and 22% for predicting no change", "least_change_taken_as_resolved": "4%"}, "mean coordination number": {"bar": "missed, with an error in a change of 13% (15% among films), against a bar of 10% and 69% for predicting no change", "least_change_taken_as_resolved": "17%"}}}, "atoms_in_the_cell": {"N": 33, "O": 26, "Si": 34, "Y": 5}, "density_g_per_cm3": 3.138, "youngs_modulus_gpa": 148.859, "mean_coordination": 4.359, "mean_bond_length_angstrom": 1.848, "formation_energy_ev_per_atom": -1.899, "bulk_modulus_gpa": 114.67, "shear_modulus_gpa": 57.983, "failures": [], "structure_from_the_learned_potential": {"cubic_cell_side_angstrom": 10.652, "positions_angstrom": {"N": [[10.268, 2.62, 3.099], [3.055, 6.024, 1.984], [0.712, 6.999, 0.411], [8.661, 4.536, 6.251], [6.672, 0.619, 4.342], [0.832, 4.167, 6.339], [6.134, 7.62, 2.158], [4.694, 7.214, 6.966], [3.702, 9.261, 1.152], [3.872, 9.136, 8.695], [7.38, 9.456, 6.478], [3.352, 4.858, 7.034], [5.592, 5.02, 8.424], [4.546, 2.532, 8.165], [10.508, 9.97, 7.122], [1.77, 10.034, 10.372], [2.566, 9.518, 5.836], [2.799, 6.957, 4.86], [2.24, 0.48, 7.705], [7.36, 6.812, 7.214], [0.901, 5.334, 3.087], [3.258, 2.377, 5.648], [7.813, 1.408, 1.944], [2.078, 2.551, 3.068], [3.782, 0.939, 10.119], [0.629, 0.92, 5.018], [7.717, 3.183, 4.098], [1.16, 4.169, 0.892], [6.3, 5.552, 0.352], [6.253, 2.928, 10.321], [4.987, 0.181, 6.68], [9.164, 7.872, 5.217], [4.937, 2.685, 3.259]], "O": [[6.084, 10.172, 1.887], [1.742, 6.808, 7.396], [8.532, 6.883, 0.989], [6.714, 8.269, 10.324], [1.11, 0.305, 2.167], [6.394, 7.662, 4.79], [1.34, 2.252, 9.633], [7.735, 5.812, 3.781], [5.22, 5.471, 3.374], [1.947, 8.873, 3.062], [5.971, 2.308, 5.9], [3.302, 4.173, 9.844], [8.169, 1.005, 6.72], [3.014, 4.436, 4.472], [0.949, 4.744, 8.953], [8.425, 3.664, 1.29], [6.214, 0.329, 9.334], [8.64, 9.488, 8.695], [6.113, 4.979, 5.709], [4.381, 9.025, 3.722], [8.132, 4.81, 8.977], [8.667, 1.57, 10.081], [10.23, 7.887, 2.664], [9.789, 9.053, 0.299], [10.008, 6.296, 7.793], [8.417, 9.642, 3.054]], "Si": [[1.201, 10.591, 6.302], [6.223, 2.289, 4.245], [9.248, 8.443, 3.741], [2.508, 5.825, 3.597], [7.624, 7.894, 5.838], [2.034, 9.708, 1.597], [3.51, 10.0, 7.249], [5.826, 5.966, 7.0], [2.446, 3.872, 6.012], [2.178, 0.909, 9.399], [6.92, 7.046, 0.73], [4.14, 4.183, 8.389], [1.439, 5.843, 1.406], [9.965, 7.633, 1.067], [2.917, 8.627, 4.38], [7.769, 2.414, 0.411], [5.021, 8.929, 2.222], [1.66, 3.791, 10.007], [4.543, 1.853, 6.636], [8.551, 5.574, 7.572], [7.233, 0.106, 2.873], [3.461, 2.82, 3.979], [3.196, 6.596, 6.568], [7.579, 4.704, 4.988], [6.656, 4.603, 9.684], [6.293, 6.612, 3.537], [0.757, 5.451, 7.522], [8.852, 10.159, 7.226], [5.255, 1.634, 9.501], [0.882, 1.343, 3.42], [6.662, 0.305, 6.028], [8.619, 2.781, 2.661], [3.556, 9.841, 10.196], [0.893, 3.713, 2.523]], "Y": [[0.285, 8.628, 9.077], [7.966, 10.23, 10.601], [6.041, 8.713, 8.326], [9.762, 2.671, 5.71], [4.719, 4.54, 1.542]]}}, "structure_relaxed_by_dft": {"cubic_cell_side_angstrom": 10.642, "positions_angstrom": {"N": [[10.245, 2.608, 3.098], [3.044, 6.033, 1.986], [0.714, 6.977, 0.398], [8.658, 4.53, 6.258], [6.687, 0.616, 4.328], [0.832, 4.167, 6.333], [6.139, 7.623, 2.171], [4.687, 7.225, 6.957], [3.691, 9.242, 1.163], [3.877, 9.113, 8.704], [7.382, 9.465, 6.455], [3.354, 4.858, 7.019], [5.579, 5.038, 8.427], [4.551, 2.533, 8.152], [10.499, 9.96, 7.137], [1.777, 10.04, 10.376], [2.564, 9.505, 5.834], [2.793, 6.95, 4.853], [2.242, 0.466, 7.699], [7.363, 6.817, 7.206], [0.888, 5.319, 3.075], [3.254, 2.372, 5.642], [7.792, 1.421, 1.939], [2.062, 2.52, 3.063], [3.777, 0.941, 10.107], [0.612, 0.898, 5.017], [7.699, 3.188, 4.091], [1.165, 4.146, 0.888], [6.283, 5.554, 0.367], [6.258, 2.934, 10.302], [4.985, 0.17, 6.684], [9.179, 7.873, 5.216], [4.925, 2.665, 3.244]], "O": [[6.074, 10.166, 1.869], [1.742, 6.814, 7.394], [8.52, 6.871, 0.989], [6.7, 8.272, 10.325], [1.038, 0.286, 2.156], [6.392, 7.652, 4.793], [1.326, 2.247, 9.585], [7.737, 5.805, 3.781], [5.216, 5.46, 3.367], [1.947, 8.887, 3.071], [5.97, 2.275, 5.89], [3.294, 4.159, 9.83], [8.176, 1.022, 6.719], [2.997, 4.424, 4.45], [0.948, 4.752, 8.944], [8.432, 3.669, 1.28], [6.214, 0.331, 9.347], [8.599, 9.466, 8.68], [6.109, 4.977, 5.711], [4.383, 9.031, 3.732], [8.128, 4.831, 8.985], [8.678, 1.572, 10.065], [10.229, 7.873, 2.649], [9.79, 9.026, 0.272], [10.001, 6.307, 7.792], [8.424, 9.628, 3.01]], "Si": [[1.201, 10.571, 6.305], [6.216, 2.279, 4.226], [9.261, 8.441, 3.735], [2.487, 5.825, 3.594], [7.632, 7.9, 5.825], [2.021, 9.71, 1.596], [3.511, 9.968, 7.257], [5.819, 5.978, 6.995], [2.445, 3.866, 6.003], [2.17, 0.895, 9.396], [6.91, 7.048, 0.74], [4.141, 4.182, 8.376], [1.436, 5.829, 1.392], [9.96, 7.608, 1.054], [2.916, 8.62, 4.381], [7.77, 2.42, 0.398], [5.016, 8.922, 2.227], [1.651, 3.779, 9.989], [4.531, 1.836, 6.633], [8.542, 5.581, 7.572], [7.228, 0.1, 2.857], [3.449, 2.797, 3.967], [3.195, 6.599, 6.558], [7.577, 4.699, 4.993], [6.644, 4.619, 9.679], [6.291, 6.604, 3.539], [0.755, 5.451, 7.508], [8.842, 10.157, 7.222], [5.249, 1.638, 9.498], [0.854, 1.328, 3.418], [6.652, 0.325, 6.019], [8.601, 2.789, 2.661], [3.567, 9.823, 10.196], [0.882, 3.695, 2.519]], "Y": [[0.282, 8.579, 9.041], [7.986, 10.22, 10.603], [6.057, 8.727, 8.324], [9.753, 2.654, 5.749], [4.7, 4.542, 1.542]]}}, "run_times": ["melt and quench on the learned potential PET-MAD-S 1.6 (with VASP's single points, to correct its pressure), 6 runs (98 to 103 atoms): 5,271 to 6,111 s each on 4 vCPUs (AMD EPYC).", "r²SCAN+rVV10 relaxation in VASP, 6 runs (98 to 103 atoms): 155 to 387 s each on 16 vCPUs (AMD EPYC, Intel Xeon).", "r²SCAN response to a field in VASP, 4 runs (98 to 103 atoms): 615 to 1,580 s each on 16 vCPUs (AMD EPYC, Intel Xeon).", "r²SCAN+rVV10 force constants in VASP, 4 runs (98 to 103 atoms): 318 to 571 s each on 16 vCPUs (AMD EPYC, Intel Xeon).", "r²SCAN+rVV10 elastic constants in VASP, 6 runs (98 to 103 atoms): 435 to 890 s each on 16 vCPUs (AMD EPYC, Intel Xeon).", "HSE06 levels in VASP, 4 runs (98 to 103 atoms): 90 to 156 s each on 16 vCPUs (AMD EPYC, Intel Xeon).", "r²SCAN optical spectrum in VASP, 4 runs (98 to 103 atoms): 354 to 822 s each on 16 vCPUs (AMD EPYC, Intel Xeon)."]}